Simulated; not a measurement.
{"formula": "Zr6CrIn2", "space_group": "P-62m", "property": "magnetocrystalline anisotropy and orbital moments", "method": {"name": "r²SCAN with spin–orbit coupling, in the projected form, by second variation, summed by tetrahedra", "program": "dft", "known_error": "On 20 ferromagnetic metals in our tests, given their measured structures and orders, it had the measured easy direction for 16 and the anisotropy constant within a factor of two for 10, but another order can reverse its sign. r²SCAN has no unique form for spins that can tilt. On 60 random magnets with small cells, in the DFT code but with smearing, older PAW data and coarser k-meshes, the spin–orbit part in its multicollinear form, which we trust less, differed from the projected form's by a median of 21%, and had the other sign for 6. In the projected form, second variation came within 10% of self-consistent runs for 56 of the 58 of those that had both."}, "notes": ["The anisotropy is for 0 K, and includes the dipolar energy. We haven't tested the orbital moments against measurements.", "An element's sites are numbered as they come in the structure.", "The remaining notes are on the crystal's structure and ground state.", "r²SCAN puts the magnetic metals Cr, Fe and Co too low in energy beside many of their compounds, so one that has been made can seem unstable, most of all where that element is among its competing phases.", "r²SCAN can give a metal moments that are too large, or that the real one lacks, and can choose the wrong order."], "values": {"anisotropy_constant_MJ_per_m3": 0.042, "anisotropy_energy_meV_per_magnetic_atom": 0.053, "easy_axis": "a", "hard_axis": "c", "direction_is_clear_of_the_k_point_error": true, "orbital_moments_μB": {"spins along a": {"Zr1": -0.024, "Cr": -0.031}, "spins along [120]": {"Zr1": -0.025, "Cr": -0.031}}}, "structure": {"cell": {"a": 8.167, "c": 3.475}, "sites": [["Zr", "3f", 0.3798, 0, 0], ["Zr", "3g", 0.7442, 0, 0.5], ["Cr", "1a", 0, 0, 0], ["In", "2d", "1/3", "2/3", 0.5]], "relaxed_in": "r²SCAN", "starting_structure": "a calculated one from the Alexandria database"}, "ground_state": {"method": "r²SCAN", "program": "dft", "energy_above_hull_meV_per_atom": 84, "magnetic_order": "antiferromagnetic"}, "notes_on_the_results": {"notes": ["In the calculated order, spins are opposed in all of the Cr–Cr pairs at 3.48 Å. The real crystal's pattern can be another.", "Spin–orbit coupling is added to the collinear state by second variation. In r²SCAN the spin moments within atomic spheres are Zr1 ±0.59 and ±0.45; Cr ±2.77 μB. The magnetic atoms are taken to be those of Cr.", "The easiest direction is a. Spins along [120] cost 0.053 meV per magnetic atom more, and along c, the hardest, 0.106. The barrier between the first two is K = 0.042 MJ/m³, to within about 0.007 from the k-points and how they are summed. The order has less symmetry than the crystal, and this is for the domain whose spins are reversed by the shortest step along [110] and kept by that along a.", "In meV per magnetic atom, the energy along [120] less that along a is made of +0.0397 from spin–orbit coupling in second variation with smearing, +0.0118 from removing the smearing and +0.0015 from the dipolar fields between the atoms (without a sample's shape). Half the change in each element's spin–orbit energy is Zr −0.0212, Cr +0.0205, In +0.0381. That splits what two elements cause together equally between them, and would add up to the first part if second order were exact.", "Orbital moments are means over a site's atoms, projected on orthogonalised (Löwdin) atomic orbitals, in second variation, and positive where parallel to the atom's spin.", "The dipolar part is summed over the spin density of the run without spin–orbit coupling. It leaves out each atom's field on itself, taking an atom to be all the points that lie nearest to it. With touching spheres as the atoms, it would be +0.001 meV per magnetic atom, in place of +0.002.", "In its projected form, r²SCAN sees the spin density only along the direction that is being tested, so a tilt of the spins away from that direction has no exchange field.", "The finest k-mesh has 1,080 points. The directions' energies are summed on it by tetrahedra, which have no smearing but converge more slowly with the k-mesh. The density, the spin and orbital moments and the elements' shares have a Gaussian smearing of 0.1 eV. The PAW data and the cutoff, of 528 eV, are the defaults of the DFT code."]}, "run_times": {"this_property": ["r²SCAN single point (18 atoms, 135 k-points, spin-polarised): 75 s on 8 vCPUs (Intel Xeon).", "NumPy and SciPy, dipolar sum over the spin density: 12 s on 8 vCPUs (Intel Xeon).", "r²SCAN single point with force-theorem magnetic anisotropy, continued from the converged state (18 atoms, 135 k-points, 1,080-point k-mesh for the non-self-consistent bands, spin-polarised): 12 min on 8 vCPUs (Intel Xeon).", "Together these used 1.8 vCPU-hours."]}}